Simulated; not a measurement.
{"formula": "Na4SrBr6", "space_group": "Cmcm", "property": "effective masses", "method": {"name": "r²SCAN+rVV10 without spin–orbit coupling or phonons, as the bare bands' conductivity masses, averaged over each edge's carriers at 300 K", "program": "The DFT code and BoltzTraP2 26.3.1", "known_error": "In our tests against HSE06 with spin–orbit coupling, r²SCAN's mean masses were 8% off for the electrons of 12 semiconductors and 13% off for the holes of nine, which were mostly too light."}, "notes": ["A carrier's mass is the harmonic mean over directions.", "The distance to the next band is the least at one k-point, among the states within 0.1 eV of the edge.", "The remaining notes are on the crystal's structure and ground state.", "The gap of a halide in r²SCAN+rVV10 is typically 25 to 35% too narrow, by our tests."], "structure": {"cell": {"a": 4.187, "b": 13.692, "c": 21.001}, "sites": [["Na", "8f", 0, 0.0926, 0.1254], ["Na", "8f", 0, 0.3596, 0.0388], ["Sr", "4c", 0, 0.8404, 0.25], ["Br", "4a", 0, 0, 0], ["Br", "4c", 0, 0.1799, 0.25], ["Br", "8f", 0, 0.2699, 0.5889], ["Br", "8f", 0, 0.4485, 0.1637]], "relaxed_in": "r²SCAN+rVV10", "starting_structure": "a calculated one from the Alexandria database"}, "values": {"electron_mass_mₑ": 0.34, "electron_masses_by_direction_mₑ": {"along a": 0.31, "along c": 0.34, "along b": 0.37}, "electron_density_of_states_mass_mₑ": 0.33, "effective_density_of_conduction_states_at_300_K_per_cm3": 4.8e+18, "conduction_bottom_at": "Γ", "distance_to_the_next_conduction_band_eV": 0.41, "hole_mass_mₑ": 2.3, "hole_masses_by_direction_mₑ": {"along c": 1.3, "along b": 2.9, "along a": 4.2}, "hole_density_of_states_mass_mₑ": 2.2, "effective_density_of_valence_states_at_300_K_per_cm3": 8.3e+19, "valence_top_at": "Γ", "distance_to_the_next_valence_band_eV": 0.0}, "ground_state": {"method": "r²SCAN+rVV10", "program": "dft", "energy_above_hull_meV_per_atom": 10, "magnetic_order": "none"}, "run_times": {"this_property": ["r²SCAN+rVV10 single point with band energies, 6 runs (22 atoms, 24 k-points): from 7 s (bands at 28 k-points) to 65 s (bands at 320 k-points) on 16 vCPUs, summing to 2.6 min.", "BoltzTraP2, band interpolation and Boltzmann transport (22 atoms, 12 bands, 419 irreducible k-points): 7 s on 4 vCPUs (AMD EPYC).", "Together these used 42 vCPU-minutes."]}}